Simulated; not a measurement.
{"formula": "V4AuInC2", "space_group": "P-6m2", "property": "plasma frequency and Fermi velocity", "method": {"name": "r²SCAN", "program": "The DFT code and BoltzTraP2 26.3.1", "known_error": "In our tests on 28 metals, its plasma frequencies missed the measured ones by 13% in the median and were mostly too high, most of all in the magnets Fe and FeSn, at 1.7 and 2.6 times the measured."}, "notes": ["BoltzTraP2 interpolated the bands from 156 irreducible k-points. The sums over the Fermi surface are at 300 K, without spin–orbit coupling. The plasma frequency is Drude's, unscreened. All electrons are taken to have one mean free path λ, which isn't calculated. Correlations that make electrons heavier are left out."], "values": {"plasma_frequency_eV": 3.25, "rms_fermi_velocity_1e5_m_per_s": 3.04, "resistivity_times_mean_free_path_1e-16_ohm_m2": 15.2, "lowest_plasma_frequency_eV": 2.79, "highest_plasma_frequency_eV": 3.45, "resistivity_times_mean_free_path_along_best_axis_1e-16_ohm_m2": 13.0, "resistivity_times_mean_free_path_along_worst_axis_1e-16_ohm_m2": 22.9}, "structure": {"cell": {"a": 2.971, "c": 13.369}, "sites": [["V", "2g", 0, 0, 0.3245], ["V", "2h", "1/3", "2/3", 0.166], ["Au", "1a", 0, 0, 0], ["In", "1d", "1/3", "2/3", 0.5], ["C", "2i", "2/3", "1/3", 0.2448]], "relaxed_in": "r²SCAN", "starting_structure": "a calculated one from the Open Quantum Materials Database"}, "ground_state": {"method": "r²SCAN", "program": "dft", "energy_above_hull_meV_per_atom": 57, "magnetic_order": "none"}, "notes_on_the_results": {"notes": ["The plasma frequency is 3.45 eV in the ab plane and 2.79 along c, with a root mean square of 3.25. On their own k-mesh, these sums have 0.56 states per eV and atom at the Fermi level.", "The resistivity times λ is 13.0 × 10⁻¹⁶ Ω m² in the ab plane and 22.9 along c, with a harmonic mean of 15.2."]}, "run_times": {"this_property": ["r²SCAN single point with band energies, 2 runs (8 atoms, 507 k-points): 24 s (bands at 90 k-points) and 46 s (bands at 156 k-points) on 4 vCPUs (Intel Xeon).", "r²SCAN single point with band energies (8 atoms, 507 k-points, bands at 320 k-points): 24 s on 16 vCPUs (Intel Xeon).", "BoltzTraP2, band interpolation and Boltzmann transport, 2 runs (8 atoms, 8 bands): 3 s (90 irreducible k-points) and 3 s (156 irreducible k-points) on 4 vCPUs (AMD EPYC).", "Together these used 11 vCPU-minutes."]}}